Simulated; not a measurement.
{"formula": "YScSi2", "space_group": "Amm2", "property": "optical response and colour of a metal", "method": {"name": "r²SCAN", "program": "dft", "known_error": "In our tests on 21 metals, its reflectance near 633 nm missed the measured one by 4 percentage points in the median, but by 19 to 28 in copper, TiN and AuAl₂, and in an earlier test by 38 in VN."}, "notes": ["The spectrum is that of independent particles, without local fields or spin–orbit coupling. The free electrons' damping isn't calculated, but taken as 0.1 eV. The transitions between bands are smeared by 0.1 eV, and their lifetimes, which would smooth peaks and dips, are left out.", "A reflectance is a flat surface's at normal incidence, and the colour is that of its mirror reflection in daylight. They and ε are means over polarisations. The film is free-standing and has that mean ε, and the sunlight is AM1.5G. The sphere is far smaller than the wavelength, and a value for a range is a mean over photon energy.", "The lowest plasmon is taken as the first energy at which ε₁ rises through zero with an ε₂ under 2, or under 5 if that zero is sharp. The strongest peak of energy loss can lie far higher. Over 8 eV ε₁ often grazes zero, so the plasmon can be many eV wide, and another zero could have counted. Its energy hasn't been tested against measurement."], "values": {"unscreened_plasma_energy_of_free_electrons_eV": 3.79, "least_unscreened_plasma_energy_over_polarisations_eV": 2.16, "polarisation_of_plasmon_and_onset": "along a", "lowest_plasmon_eV": 15.58, "interband_onset_eV": null, "reflectance_percent": {"450 nm": 44, "550 nm": 42, "633 nm": 41, "650 nm": 41}, "permittivity_at_633_nm": {"ε1": 6.9, "ε2": 14}, "interband_ε2": {"0.5 eV": 10, "0.75 eV": 27, "1 eV": 21, "1.25 eV": 15, "1.5 eV": 12, "2 eV": 13, "3 eV": 16, "5 eV": 10}, "colour_CIELAB": {"L*": 71, "a*": 0, "b*": -3, "C*": 3}, "sunlight_absorbed_by_an_opaque_piece_percent": 52, "daylight_through_a_10_nm_film_percent": 31, "width_of_hyperbolic_range_eV": 0.38, "absorption_of_a_small_sphere_in_water_um2_per_um3": {"400 to 700 nm": 12, "700 to 1350 nm": 7.4}, "mean_interband_ε2_from_800_to_2500_nm": 18}, "structure": {"cell": {"a": 3.758, "b": 4.148, "c": 10.257}, "sites": [["Y", "2a", 0, 0, 0], ["Sc", "2b", 0.5, 0, 0.2791], ["Si", "2a", 0, 0, 0.7204], ["Si", "2b", 0.5, 0, 0.5657]], "relaxed_in": "r²SCAN", "starting_structure": "a calculated one from the Open Quantum Materials Database"}, "ground_state": {"method": "r²SCAN", "program": "dft", "energy_above_hull_meV_per_atom": 32, "magnetic_order": "none"}, "notes_on_the_results": {"notes": ["The free electrons' plasma energy is 3.79 eV (5.6 along a, 2.2 along b and 2.8 along c). The plasmon is given for light polarised along a, where the crystal conducts best. That polarisation's ε₁ first rises through zero at 1.55 eV, but with an ε₂ of 9.9 that is too damped to count as a plasmon. The lowest zero that is sharp, or has little loss, is the plasmon at 15.58 eV.", "Up to 8 eV, the mean ε₂ of the transitions between bands has local peaks of 28 at 0.8 eV and 16 at 3.0 eV. For light polarised along a, the ε₂ of the transitions between bands is already over 1 at 0.3 eV, the lowest energy that is looked at, so no onset is given. A clear window, in which it stays under 1 just above the plasmon, is looked for only where the plasmon lies under 5 eV.", "At 633 nm, by axis, ε is 5.6 + 11i along a, 8.7 + 19i along b and 6.3 + 11i along c. Depending on the polarisation, it reflects 37% along a, 48% along b and 38% along c, a contrast of 10 points by the unrounded values.", "The absorption of a small sphere of it in water has no strong, clear peak between 0.5 and 5 eV, but rises to 47 μm² per μm³ by 5 eV. The sphere's plasmon needs ε₁ near −3.5 and a small ε₂.", "From 0.51 eV to 0.89 eV the crystal is hyperbolic: ε₁ is negative for one polarisation and positive for another, and in both larger in size than ε₂. The loss matters least at 0.73 eV, where ε is −34 + 16i along a, 19 + 11i along b and 28 + 62i along c. Its lower end is set by the positive ε₁, and just beyond it ε is 24 + 24i along c. Its upper end is set by the negative ε₁, and just beyond it ε is −16 + 17i along a."]}, "run_times": {"this_property": ["r²SCAN single point with independent-particle optics (4 atoms, 864 k-points, 432-point k-mesh for the optics, 50 bands, k·p interpolation between the k-points): 36 s on 4 vCPUs (AMD EPYC)."]}}